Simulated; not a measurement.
{"formula": "Na2Au", "space_group": "I4/mcm", "property": "relaxed structure and formation energy", "method": {"name": "r²SCAN", "program": "dft", "known_error": "On alloys and other crystals with few anions or none in our tests, it missed measured formation enthalpies by 0.05 eV per atom and volumes by 1.5% on average. Its competing phases and elements may have used one too. Put on one zero, their energies agreed within 0.13 meV per atom in nine of ten, but about one magnetic run in fifty ended in another state."}, "notes": ["A learned potential took the relaxation's first steps, and DFT finished it. No distortion of lower symmetry was looked for, except any that an order of spins or orbitals brings, so the crystal may be unstable against one.", "The values with spin–orbit coupling rest on a further run, with no atom moved. All the others leave it out.", "The hull is built from a list of measured and predicted phases of these elements, in the same method. Most of those were relaxed by a learned potential and then loosely by DFT, which in a few left the potential's cell as it was.", "In our tests the cohesive energies of 22 transition metals missed by 0.4 eV per atom on average, and a compound carries its elements' errors in proportion.", "The states at the Fermi level are averaged over about 0.1 eV.", "The formation energy is relative to bcc Na and fcc Au.", "Our list of phases has no other structure of this formula, so none was compared."], "values": {"formation_energy_eV_per_atom": -0.285, "energy_above_hull_meV_per_atom": 0, "cohesive_energy_eV_per_atom": 2.14, "band_gap_eV": 0.0, "states_at_fermi_level_per_eV_per_atom": 0.29, "unenhanced_sommerfeld_coefficient_mJ_per_K2_per_mol_of_atoms": 0.68, "density_g_per_cm3": 5.4, "volume_Å3_per_atom": 24.89, "magnetic_order": "none", "formation_energy_with_spin_orbit_eV_per_atom": -0.279, "band_gap_with_spin_orbit_eV": 0.0, "states_at_fermi_level_with_spin_orbit_per_eV_per_atom": 0.3, "dimensions_of_bonding": 3, "is_polar": false, "nearest_neighbours_Å": {"Au–Au": 2.81, "Na–Au": 3.04}, "neighbours": {"Na": "4 Au at 3.04 Å and 11 Na at 3.22 to 3.81 Å", "Au": "2 Au at 2.81 Å and 8 Na at 3.04 Å"}, "lowest_mixture_of_other_formulas": [{"formula": "Na3Au2", "space_group": "C2/c", "share_of_atoms": 0.833, "formation_energy_eV_per_atom": -0.326, "structure_is_by_analogy": true}, {"formula": "Na", "share_of_atoms": 0.167}], "energy_above_that_mixture_meV_per_atom": -13}, "measured": ["Measured at an unlisted temperature: a = 7.417 Å and c = 5.522 Å (Haucke, Naturwissenschaften 25, 61, 1937; COD 1510247). Cells that old were often given in kX units, and so may be 0.2% too short. The relaxed volume is 1.7% smaller. Only the cell is compared, since that entry's coordinates are uncertain.", "Measured: volume 25.31 Å³/atom (diffraction)."], "structure": {"cell": {"a": 7.291, "c": 5.619}, "sites": [["Na", "8h", 0.1742, 0.6742, 0], ["Au", "4a", 0, 0, 0.25]], "relaxed_in": "r²SCAN", "before_relaxation": {"source": "a calculated one from the Materials Project", "space_group": "I4/mcm", "cell": {"a": 7.297, "c": 5.617}, "sites": [["Na", "8h", 0.1747, 0.6747, 0], ["Au", "4a", 0, 0, 0.25]]}}, "notes_on_the_results": {"notes": ["The relaxed crystal is itself among the listed phases, one from the Materials Project, and the Materials Project or the COD lists a sample in its space group.", "No lower state came from starting with parallel spins."]}, "run_times": {"relaxation_and_ground_state": ["The learned potential PET-MAD, first guess at the structure, which DFT may not use (6 atoms): 9 s on 4 vCPUs (AMD EPYC).", "r²SCAN single point, 5 runs (6 atoms): from 4 s (256 k-points, light settings) to 15 s (4×4×4 k-mesh, spin-polarised) on 4 vCPUs, summing to 36 s.", "r²SCAN relaxation, 2 runs (6 atoms): 8 s (256 k-points, 5 steps) and 17 s (9×9×9 k-mesh, 4 steps) on 4 vCPUs (Intel Xeon).", "r²SCAN single point with band energies (6 atoms, 7×7×7 k-mesh, bands at 149 k-points): 11 s on 4 vCPUs (Intel Xeon).", "r²SCAN single point with density of states (6 atoms, 5×5×5 k-mesh, 10×10×10 k-mesh for the density of states): 8 s on 4 vCPUs (Intel Xeon).", "r²SCAN+SOC single point with density of states (6 atoms, 5×5×5 k-mesh, 10×10×10 k-mesh for the density of states): 24 s on 4 vCPUs (Intel Xeon).", "Together these used 7.5 vCPU-minutes."]}}